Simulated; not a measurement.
{"material": "amorphous Sb₃₈Ge₁₉Ag₁₃Te₃₀", "nominal_atomic_percent": {"Ag": 13.0, "Ge": 19.0, "Sb": 38.0, "Te": 30.0}, "how_its_cells_were_made": "The learned potential PET-MAD-S 1.6 cooled 6 melts of about 100 atoms (starting temperature 1000 to 1100 K) at 7.8 to 8.5 K/ps, under 1 GPa and with its pressure corrected to DFT's, to 45% of their starting temperature, and then to 300 K in a few ps. VASP, in r²SCAN+rVV10 without spin, then relaxed each glass's atoms and volume at 0 K. The melts were cooled under a load, which was chosen to bring six trial glasses near their measured densities. So fast a quench leaves more disorder than a real glass has, and the composition may really crystallise or unmix.", "cell": "Number 4 of 6. One cell's values scatter about the glass's.", "atoms_in_the_cell": {"Ag": 13, "Ge": 19, "Sb": 39, "Te": 31}, "structure": {"method": "A learned potential's quench, last relaxed in r²SCAN+rVV10 by our DFT code.", "cubic_cell_side_angstrom": 14.532, "positions_angstrom": {"Ag": [[1.37, 7.43, 2.13], [0.13, 1.02, 12.02], [13.27, 0.7, 1.15], [6.55, 5.88, 3.74], [4.45, 5.48, 11.52], [8.28, 8.4, 12.54], [10.89, 10.96, 10.74], [2.55, 9.16, 5.89], [5.84, 13.13, 1.73], [2.41, 10.05, 2.01], [0.25, 12.35, 9.03], [12.97, 1.62, 3.85], [0.7, 11.25, 14.53]], "Ge": [[11.0, 9.79, 3.99], [2.95, 5.28, 4.06], [6.48, 7.47, 1.58], [1.94, 9.13, 8.41], [2.32, 14.26, 3.03], [9.6, 13.97, 1.73], [9.35, 7.35, 6.61], [1.16, 12.5, 6.52], [8.55, 12.7, 7.47], [0.05, 10.4, 2.84], [4.13, 14.41, 14.5], [14.19, 8.21, 11.18], [13.96, 5.79, 10.28], [1.46, 2.45, 13.87], [7.83, 12.71, 12.72], [1.07, 10.09, 12.11], [7.99, 4.05, 0.17], [2.71, 5.32, 1.03], [11.59, 4.6, 13.15]], "Sb": [[7.27, 12.16, 5.14], [10.0, 3.9, 4.51], [10.46, 1.15, 5.47], [11.66, 5.8, 8.96], [2.82, 9.25, 13.97], [2.91, 6.85, 9.62], [8.43, 10.08, 3.5], [12.65, 5.18, 1.03], [8.84, 0.84, 7.86], [4.17, 1.6, 3.31], [13.33, 12.81, 2.57], [6.02, 3.62, 12.83], [13.45, 3.51, 11.62], [6.72, 6.27, 9.45], [6.28, 9.81, 8.67], [14.46, 7.06, 14.41], [5.27, 2.79, 8.96], [3.77, 12.07, 3.15], [0.53, 0.13, 4.95], [12.43, 9.01, 1.91], [4.77, 7.13, 7.44], [6.31, 1.22, 11.24], [8.17, 0.06, 4.03], [2.72, 3.1, 10.25], [4.38, 0.58, 7.26], [11.63, 2.95, 9.48], [9.88, 2.57, 13.43], [13.43, 6.59, 4.2], [13.77, 1.79, 7.79], [6.75, 1.67, 6.02], [12.28, 14.34, 13.08], [6.4, 10.31, 1.02], [10.29, 6.38, 11.49], [1.23, 4.87, 8.44], [11.82, 8.29, 6.04], [3.97, 2.63, 0.55], [2.53, 2.26, 5.69], [1.33, 6.6, 5.85], [8.82, 8.47, 9.01]], "Te": [[4.71, 6.72, 14.28], [11.82, 8.82, 12.24], [1.48, 13.97, 0.53], [8.79, 4.81, 6.96], [3.64, 7.97, 3.63], [12.88, 4.04, 5.35], [3.79, 0.05, 11.87], [2.59, 11.06, 10.15], [12.38, 11.33, 0.26], [13.84, 9.23, 8.79], [8.52, 3.75, 11.11], [14.2, 12.67, 11.85], [1.6, 5.14, 13.04], [7.27, 8.15, 5.17], [12.57, 13.8, 8.04], [10.81, 1.84, 1.86], [8.69, 6.63, 0.21], [14.46, 10.4, 5.48], [3.74, 11.78, 5.93], [1.3, 0.79, 9.46], [4.86, 11.03, 13.23], [6.74, 12.48, 9.37], [4.9, 4.74, 5.91], [0.13, 3.2, 1.56], [7.51, 0.1, 0.14], [5.88, 8.49, 11.16], [10.09, 13.53, 11.45], [10.46, 10.95, 7.96], [7.24, 3.5, 2.62], [8.85, 10.63, 14.18], [11.33, 12.36, 4.44]]}}, "density": {"method": "The volume that VASP's r²SCAN+rVV10 gave after the learned potential's quench.", "known_error": "It was about 4% under the measured density in 32 chalcogenide glasses and films.", "g_per_cm3": 6.22}, "thermal_conductivity": {"method": "Calculated by the harmonic theory of Allen and Feldman, in r²SCAN+rVV10 without spin, by our plane-wave PAW DFT code. That relaxed the cell's atoms again at its volume, to 0.003 eV/Å, and found its force constants by perturbation theory, at 420 eV and Γ. They were interpolated to 4×4×4 wavevectors. The long-ranged forces of the Born charges are left out in this cell, where the filled and empty levels at that k-point, which may be a defect's, lie within 0.5 eV, and the levels there are smeared by 0.05 eV. A mode's diffusivity sums its couplings to the others by the heat flux, and we gave that sum's delta function a Gaussian's standard deviation of 0.3 meV, which is four spacings of the lower half of the modes. The modes have Bose–Einstein statistics, and the structure is frozen at every temperature. Anharmonicity, the long free paths of sound waves, any electrons' heat and a film's interfaces are left out.", "known_error": "It usually reads low, and it failed its check on changes. For about 35 chalcogenide glasses and films at room temperature, it gave a median of about 0.75 of the measured value, and 0.6 to 1.15 for eight in ten. Most bulk selenides read about 0.7, as did Ge₂Sb₂Te₅, the best-measured film, while one laboratory's films and two Te-rich glasses mostly read high. It followed the changes among bulk Ge–Ga–Se glasses, but among like tellurides it did worse than assuming none. Other temperatures are unchecked, and many such glasses soften or crystallise below 600 K.", "at_300_k_w_per_m_k": 0.15, "along_x_y_and_z_at_300_k_w_per_m_k": [0.151, 0.152, 0.148], "by_temperature_w_per_m_k": {"100 K": 0.141, "150 K": 0.147, "200 K": 0.149, "250 K": 0.15, "300 K": 0.15, "400 K": 0.151, "500 K": 0.151, "600 K": 0.151}}, "run_times": ["r²SCAN+rVV10 relaxation, perturbation theory and Allen–Feldman sums in our DFT code (102 atoms): 4,372 s on 16 vCPUs (AMD EPYC)."]}